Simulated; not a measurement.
{"formula": "Ca4MgGa3", "space_group": "P4/mmm", "property": "electric field gradients and quadrupole couplings", "method": {"name": "r²SCAN", "program": "dft", "known_error": "In our tests on 74 crystals, 83 quadrupole couplings of various elements lay typically 10% from the measured ones, and within 25% four times in five, though small ones can be far off."}, "caution": "Some of these results are doubtful; see the notes after them.", "values": {"sites": null}, "structure": {"cell": {"a": 5.261, "c": 7.377}, "sites": [["Ca", "4i", 0, 0.5, 0.2618], ["Mg", "1a", 0, 0, 0], ["Ga", "1b", 0, 0, 0.5], ["Ga", "1c", 0.5, 0.5, 0], ["Ga", "1d", 0.5, 0.5, 0.5]], "relaxed_in": "r²SCAN", "starting_structure": "a calculated one from the Alexandria database"}, "ground_state": {"method": "r²SCAN", "program": "dft", "energy_above_hull_meV_per_atom": 61, "magnetic_order": "none"}, "notes_on_the_results": {"notes": ["The gradients are for atoms at rest. Vzz is the tensor's principal value of largest size, in 10²¹ V/m², and η its asymmetry. C_Q is the size of eQVzz/h, for ⁶⁹Ga, which has spin 3/2 and Q = +171 mb (Stone, IAEA, INDC(NDS)-0833, 2021). A site's number counts its element's sites in the structure's order. None is given as a value, since a gradient at Ga didn't settle.", "At Ga1, Vzz = −3.14 along c and η = 0, so ⁶⁹Ga has C_Q = 13.0 MHz and its NQR line at 6.49 MHz. A coarser mesh of k-points changes it by 7%.", "At Ga2, Vzz = +4.01 along c and η = 0, so ⁶⁹Ga has C_Q = 16.6 MHz and its NQR line at 8.29 MHz.", "The gradient at Ga3 didn't settle, since its Vzz of about +0.61 changes by 0.16 on a coarser mesh of k-points.", "By Löwdin's projections, Ga1's p orbital along the axis of Vzz holds 1.02 electrons, and the two across it 0.79 each on average; Ga2's p orbital along the axis of Vzz holds 0.74 electrons, and the two across it 1.01 each on average. These counts move charge from anions to cations, so they compare only between sites with like neighbours, and to about 0.03 electron. In our tests such counts followed large changes of a gradient, but not always those of about 10%.", "Vzz at other sites: Ca −0.47, Mg −0.11.", "At another element's site that isn't called unsure, a coarser mesh of k-points may change the gradient by up to a quarter, or by 0.04 × 10²¹ V/m² where it is small."]}, "run_times": {"this_property": ["r²SCAN single point with electric field gradients (8 atoms, 1,936 k-points): 10 s on 16 vCPUs (AMD EPYC).", "r²SCAN single point with electric field gradients (8 atoms, 864 k-points): 21 s on 4 vCPUs (AMD EPYC).", "r²SCAN single point (8 atoms, 490 k-points): 21 s on 4 vCPUs (AMD EPYC).", "Together these used 5.5 vCPU-minutes."]}}